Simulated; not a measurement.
{"property": "core-level binding energies and their shifts (XPS)", "surface": "Mo(110), with half a layer of O in threefold hollows (2×1)", "species": "InMe3 (trimethylindium), adsorbed whole. Its In is bonded to 1 O of the surface.", "structure_from": "r²SCAN+rVV10 in our DFT code relaxed it, after a search with a learned potential. It's the lowest structure found in which the adsorbate stays whole, but the search also met a lower product of a reaction. In that functional it lies at -1.02 eV from the clean slab and the free adsorbate.", "series": ["Core levels after adsorption of the compounds MMe3 on Mo(110), with half a layer of O in threefold hollows (2×1), changing the central atom M", "Core levels after adsorption of InMe3 on metals with adsorbed O, changing the metal, with its usual cover of O", "Core levels after adsorption of InMe3 on the metals, nitrides and oxides that meet in selective deposition, changing the surface"], "slab": "The slab was cut from the bulk crystal, with 4 atomic layers. The lowest 2 are held at the bulk's places. Here its cell has 64 Mo, 8 O, In, 3 C and 9 H in all, on 1.12 nm², which makes 0.89 of the added species per nm². The pattern of O is borrowed from W(110).", "definition": "A binding energy is the energy that takes one electron out of that atom's core shell, with the other electrons relaxed and the nuclei held, as in the main line of an X-ray photoelectron spectrum (XPS). It counts from the Fermi level. For a shift from a gas, the clean face's work function is added. A shift is this line less the other, so that a positive one is a higher binding energy. Its initial-state part is the change in the depth of the shell's Kohn–Sham level without a hole, and its final-state part is the rest, which is negative where the hole is better screened. Satellites, multiplets and vibrations are left out.", "method": "Plane-wave PAW DFT in VASP 6.6.1, in r²SCAN, RPBE and PBEsol, all on that one structure, with a cutoff of 450 eV, real-space projectors, Gaussian smearing of 0.15 eV, a Γ-centred 3×3 mesh, and the Coulomb kernel cut off across the vacuum. The PAW files are Mo_sv, O, In_d, C and H. Each energy is the difference of two self-consistent total energies, with and without the hole (ΔSCF). The hole is spherical and has no spin, and the rest of the core is frozen. The runs have no spin. The electron goes to the Fermi level. Our own classical correction, for a charge and its mirror image with the calculated dipole, takes out the repulsion of the hole's periodic images. Charges are Bader's, from critic2, and count the hole's own. They're only a rough guide to a shift, since a hole makes its atom's basin swell, and the border between two atoms of one element moves easily. So a species' gain of Bader electrons overstates what the hole draws from the slab, most of all where its atom is bonded to the surface. A bond here is a distance within about 0.4 Å of the sum of two covalent radii.", "scale": "The calculation gives only differences, so each functional is made to match one measured line of each element, which no shift depends on: In 3d5/2 at 443.9 eV from the Fermi level in indium (as given by the X-Ray Data Booklet); C 1s at 290.84 eV in CH4 gas (as given by Wang and Chong, 2025); O 1s at 539.9 eV in H2O gas (as given by Ozaki et al., 2016); Mo 3d5/2 at 227.9 eV from the Fermi level in molybdenum (as given by the X-Ray Data Booklet).", "known_errors": "Our lab check was on faces of metals, clean and with atoms or small molecules. r²SCAN missed 19 measured shifts of the substrate's own top atoms by 0.07 eV on average, or 20% of their mean size (RPBE by 0.06 eV and PBEsol by 0.06 eV), and by 0.1 at most, and had the right sign in 15 of the 15 of 0.2 eV or more. It missed 34 binding energies by 0.20 eV on average, or 0.05% (RPBE by 0.26 eV and PBEsol by 0.27 eV), and by 0.7 at most. In a change of those from one species or surface to another it missed by 0.29 eV, or 23% of the changes' mean size. That met our own marks. It had no case like this one, with such a species on this sort of substrate, so these values' errors may be larger. The scale of In is set in a metallic crystal, and carries over to other materials less well. On such scales r²SCAN's binding energies of gases were off from measurements by -0.1 to +0.1 eV for Sn, -1.2 to -0.3 eV for Ti, -1.1 to -0.3 eV for Cr, +0.3 to +0.4 eV for Fe and +0.2 to +0.9 eV for Co (at most 0.3%), and no other element was tested. A distance between such a line and another element's has that error too, and shifts between like compounds should be surer. On the molecules by which we chose the PAW files, r²SCAN's shifts differed on average from those of all-electron PySCF, whose whole core relaxes, by 0.04 eV for In (2%; 3 molecules; 0.08 eV in the final-state part alone), 0.05 eV for C (1%; 10 molecules; 0.03 eV in the final-state part alone), 0.03 eV for O (2%; 8 molecules; 0.05 eV in the final-state part alone) and 0.17 eV for Mo (3%; 4 molecules; 0.04 eV in the final-state part alone). In tests on Al, Cu or Ru, a line moved by 0.02 eV on average and 0.07 at most with the holes twice as far apart, at the same coverage (6 holes, in PBEsol); by 0.01 eV on average and 0.02 at most with a finer k-mesh (6 holes, in PBEsol); by 0.04 eV on average and 0.14 at most with a cutoff of 600 eV and exact projectors (6 holes, in r²SCAN). At the top of a tall species the holes' distance moved one by 0.11 eV. No thicker slab of a metal was tested. No shift of a surface species from a free molecule was checked against measurements, and such a one also has the error of the face's vacuum level. The lines are for this coverage, and include the field of the species in the other cells. In three PBEsol tests outside metals, a quarter of the coverage moved a line by 0.14 to 0.37 eV, or 14 to 27% of the species' change to the vacuum level. A line also depends on its structure: bonds 0.02 Å shorter moved one molecule's Hf 4f by 0.22 eV.", "substrate": {"about": "Its own lines are of a hole in a supercell of 64 atoms of the bulk crystal, at the slab's calculated lattice. The scales' crystals have lattices of their own, so even a pure metal's line can differ a little from the one that sets its scale.", "binding_energy_eV": {"Mo 3d5/2": {"r²SCAN": 227.9, "RPBE": 227.9, "PBEsol": 227.9}}, "clean_face's_work_function_eV": {"r²SCAN": 5.09, "RPBE": 4.9, "PBEsol": 5.16}, "work_function_with_the_species_in_r²SCAN_eV": 4.94}, "lines": [{"line": "In 3d5/2", "atom": "In1", "which_is": "In in InMe3, bonded to 3 C, and to O of the surface", "atoms_like_it_with_itself": 1, "bond_lengths_ang": {"C": [2.16, 2.18, 2.22], "surface O": [2.4]}, "height_over_the_clean_face's_outermost_heavy_atom_ang": 2.3, "binding_energy_eV": {"r²SCAN": 443.58, "RPBE": 443.59, "PBEsol": 443.53}, "shifts": [{"from": "free InMe3's In bonded to 3 C", "eV": {"r²SCAN": -1.82, "RPBE": -1.9, "PBEsol": -1.82}, "initial-state_part_in_r²SCAN_eV": 0.08, "final-state_part_in_r²SCAN_eV": -1.9}], "in_r²SCAN": {"bader_charge_without_and_with_the_hole_e": [1.27, 1.61], "species'_gain_of_bader_electrons_with_the_hole": 0.33, "correction_for_the_hole's_images_already_included_eV": -0.12}}, {"line": "C 1s", "atom": "C2", "which_is": "C in InMe3, bonded to 3 H and In", "atoms_like_it_with_itself": 2, "bond_lengths_ang": {"H": [1.09, 1.09, 1.09], "In": [2.18]}, "height_over_the_clean_face's_outermost_heavy_atom_ang": 2.4, "binding_energy_eV": {"r²SCAN": 282.75, "RPBE": 282.84, "PBEsol": 282.82}, "shifts": [{"from": "free InMe3's C bonded to 3 H and In", "eV": {"r²SCAN": -1.51, "RPBE": -1.59, "PBEsol": -1.5}, "initial-state_part_in_r²SCAN_eV": 0.26, "final-state_part_in_r²SCAN_eV": -1.77}], "in_r²SCAN": {"bader_charge_without_and_with_the_hole_e": [-0.39, -1.21], "species'_gain_of_bader_electrons_with_the_hole": 0.25, "correction_for_the_hole's_images_already_included_eV": -0.16}}, {"line": "C 1s", "atom": "C3", "which_is": "C in InMe3, bonded to 3 H and In", "atoms_like_it_with_itself": 1, "bond_lengths_ang": {"H": [1.09, 1.09, 1.12], "In": [2.22]}, "height_over_the_clean_face's_outermost_heavy_atom_ang": 1.9, "binding_energy_eV": {"r²SCAN": 282.68, "RPBE": 282.74, "PBEsol": 282.75}, "shifts": [{"from": "free InMe3's C bonded to 3 H and In", "eV": {"r²SCAN": -1.57, "RPBE": -1.69, "PBEsol": -1.57}, "initial-state_part_in_r²SCAN_eV": 0.78, "final-state_part_in_r²SCAN_eV": -2.35}], "in_r²SCAN": {"bader_charge_without_and_with_the_hole_e": [-0.34, -1.21], "species'_gain_of_bader_electrons_with_the_hole": 0.32, "correction_for_the_hole's_images_already_included_eV": -0.08}}, {"line": "O 1s", "atom": "O4", "which_is": "surface O bonded to 3 Mo, and to In of the species", "atoms_like_it_with_itself": 1, "bond_lengths_ang": {"Mo": [2.06, 2.08, 2.08], "species In": [2.4]}, "height_over_the_clean_face's_outermost_heavy_atom_ang": 0.0, "binding_energy_eV": {"r²SCAN": 530.37, "RPBE": 530.41, "PBEsol": 530.64}, "in_r²SCAN": {"bader_charge_without_and_with_the_hole_e": [-1.16, -0.8], "correction_for_the_hole's_images_already_included_eV": 0.0}}], "agreement_of_the_functionals": {"shifts_whose_sign_they_agree_on": 3, "shifts_whose_sign_they_disagree_on": 0, "their_mean_span": "0.10 eV, or 6% of the shifts' mean size"}, "clean_face's_top_atoms'_binding_energies_in_r²SCAN_eV": ["O bonded to 3 Mo, 0.0 Å deep: 530.12"], "structure": {"about": "In Å, with z along the outward normal. The atoms with lines are numbered, and the rest of the species and the slab's nearest atoms follow.", "cell_ang": [[10.891, 0.0, 0.0], [-3.63, 10.268, 0.0], [0.0, 0.0, 22.0]], "atoms": ["In1 0.00 0.00 0.00", "C2 -0.50 -2.12 0.15", "C3 -1.78 1.27 -0.36", "O4 0.92 -0.13 -2.22", "C 1.80 0.98 0.71", "H 1.75 1.20 1.77", "H 1.92 1.92 0.16", "H 2.67 0.34 0.52", "H 0.35 -2.74 -0.12", "H -1.36 -2.37 -0.48", "H -0.78 -2.35 1.18", "H -2.61 1.02 0.31", "H -1.55 2.34 -0.28", "H -2.21 1.07 -1.37", "Mo -0.49 -0.99 -3.46", "Mo 2.37 -1.08 -3.36", "Mo 1.47 1.49 -3.38", "Mo -1.39 1.58 -3.38", "O 0.10 2.46 -2.26", "O 1.85 -2.70 -2.25", "Mo -3.99 1.48 -3.37", "O -4.51 -0.15 -2.26", "O -3.60 -2.71 -2.26", "Mo -3.08 -1.09 -3.38", "Mo -2.16 -3.66 -3.37", "O 2.76 -5.27 -2.26", "Mo 0.53 0.24 -5.58", "Mo 0.43 -3.54 -3.43", "O -5.42 2.43 -2.26"]}, "run_times": ["the ground state of a slab in VASP, in PBEsol and then RPBE and then r²SCAN (85 atoms): 4,284 s on 16 vCPUs (AMD EPYC).", "a core hole of a slab in VASP, in PBEsol and then RPBE and then r²SCAN, 4 runs (85 atoms): 2,037 to 4,396 s each on 16 vCPUs (AMD EPYC, Intel Xeon)."]}